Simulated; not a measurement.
{"formula": "TaWMo", "space_group": "I4mm", "property": "optical response and colour of a metal", "method": {"name": "r²SCAN", "program": "dft", "known_error": "In our tests on 21 metals, its reflectance near 633 nm missed the measured one by 4 percentage points in the median, but by 19 to 28 in copper, TiN and AuAl₂, and in an earlier test by 38 in VN."}, "notes": ["The spectrum is that of independent particles, without local fields or spin–orbit coupling. The free electrons' damping isn't calculated, but taken as 0.1 eV. The transitions between bands are smeared by 0.1 eV, and their lifetimes, which would smooth peaks and dips, are left out.", "A reflectance is a flat surface's at normal incidence, and the colour is that of its mirror reflection in daylight. They and ε are means over polarisations. The film is free-standing and has that mean ε, and the sunlight is AM1.5G. The sphere is far smaller than the wavelength, and a value for a range is a mean over photon energy.", "The lowest plasmon is taken as the first energy at which ε₁ rises through zero with an ε₂ under 2, or under 5 if that zero is sharp. The strongest peak of energy loss can lie far higher. Over 8 eV ε₁ often grazes zero, so the plasmon can be many eV wide, and another zero could have counted. Its energy hasn't been tested against measurement."], "structure": {"cell": {"a": 3.193, "c": 9.645}, "sites": [["Ta", "2a", 0, 0, 0], ["W", "2a", 0, 0, 0.3279], ["Mo", "2a", 0, 0, 0.6693]], "relaxed_in": "r²SCAN", "starting_structure": "a calculated one from the Alexandria database"}, "values": {"unscreened_plasma_energy_of_free_electrons_eV": 6.75, "least_unscreened_plasma_energy_over_polarisations_eV": 6.23, "polarisation_of_plasmon_and_onset": "across c", "lowest_plasmon_eV": 10.43, "interband_onset_eV": null, "reflectance_percent": {"450 nm": 54, "550 nm": 53, "633 nm": 57, "650 nm": 57}, "permittivity_at_633_nm": {"ε1": -0.59, "ε2": 24}, "interband_ε2": {"0.5 eV": 35, "0.75 eV": 35, "1 eV": 41, "1.25 eV": 35, "1.5 eV": 29, "2 eV": 23, "3 eV": 23, "5 eV": 20}, "plasmonic_quality_−ε1/ε2_at_633_nm": 0.03, "colour_CIELAB": {"L*": 78, "a*": 2, "b*": 0, "C*": 2}, "sunlight_absorbed_by_an_opaque_piece_percent": 37, "daylight_through_a_10_nm_film_percent": 20, "width_of_hyperbolic_range_eV": 0.0, "absorption_of_a_small_sphere_in_water_um2_per_um3": {"400 to 700 nm": 11, "700 to 1350 nm": 4.2}, "mean_interband_ε2_from_800_to_2500_nm": 35}, "ground_state": {"method": "r²SCAN", "program": "dft", "energy_above_hull_meV_per_atom": 7, "magnetic_order": "none"}, "notes_on_the_results": {"notes": ["The free electrons' plasma energy is 6.75 eV (7.0 across c and 6.2 along c). The plasmon is given for light polarised across c, where the crystal conducts best. That polarisation's ε₁ first rises through zero at 2.04 eV, but with an ε₂ of 21 that is too damped to count as a plasmon. The lowest zero that is sharp, or has little loss, is the plasmon at 10.43 eV.", "Up to 8 eV, the mean ε₂ of the transitions between bands has a local peak of 41 at 1.0 eV. For light polarised across c, the ε₂ of the transitions between bands is already over 1 at 0.3 eV, the lowest energy that is looked at, so no onset is given. A clear window, in which it stays under 1 just above the plasmon, is looked for only where the plasmon lies under 5 eV.", "At 633 nm, by axis, ε is −1.1 + 22i across c and 0.41 + 26i along c.", "The absorption of a small sphere of it in water has no strong, clear peak between 0.5 and 5 eV, but rises to 26 μm² per μm³ by 5 eV. The sphere's plasmon needs ε₁ near −3.5 and a small ε₂.", "From 3.42 eV to 3.72 eV, ε₁ is negative for one polarisation and positive for another, and that is the widest of several such stretches. But to count as hyperbolic it has to be larger in size than ε₂ in both, and no such range is 0.05 eV wide. Within that stretch it comes nearest at 3.56 eV, where ε is −0.53 + 19i across c and 0.52 + 18i along c."]}, "run_times": {"this_property": ["r²SCAN single point with independent-particle optics (3 atoms, 1,200 k-points, 300-point k-mesh for the optics, 53 bands, k·p interpolation between the k-points): 41 s on 4 vCPUs (AMD EPYC)."]}}